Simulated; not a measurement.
{"formula": "CdCN3H6Br3", "space_group": "C2/c", "property": "dielectric response", "method": {"name": "r²SCAN perturbation theory for the field, and r²SCAN+rVV10 finite displacements for the vibrations, at 0 K", "program": "dft", "known_error": "In our tests against measurements, in r²SCAN, electronic permittivities of main-group and closed-shell compounds were typically 4% too high (65 crystals), but no tested crystal was molecular or hydrogen-bonded."}, "notes": ["Harmonic stretches of bonds to H lie several per cent above the real ones.", "The indices and the reflectance, at normal incidence, hold well below the gap and above the vibrations, and the polarisability is by Clausius and Mossotti's relation. A single permittivity is a mean over directions, and the single index and the reflectance follow from the mean electronic permittivity. The principal indices are listed lowest first, and the birefringence is their spread.", "Tensors have x along a and y in the plane of a and b, and a Born tensor is that of the atom at its site's listed position, with a row for each direction of the field. An element's sites are numbered in the structure's order.", "The listed frequencies are harmonic, at Γ and transverse, with each degenerate set given once. Stability away from Γ wasn't calculated.", "The remaining notes are on the crystal's structure and ground state.", "The gap in r²SCAN+rVV10 is typically 20 to 30% too narrow, by our tests."], "caution": "Some of these results are doubtful; see the notes after them.", "structure": {"cell": {"a": 7.485, "b": 16.023, "c": 7.387, "beta": 109.73}, "sites": [["Cd", "4e", 0, 0.0493, 0.25], ["C", "4e", 0, 0.6855, 0.25], ["N", "4e", 0, 0.7685, 0.25], ["N", "8f", 0.0191, 0.3561, 0.9109], ["H", "8f", 0.0074, 0.1997, 0.8701], ["H", "8f", 0.0243, 0.3254, 0.0321], ["H", "8f", 0.0347, 0.4187, 0.9151], ["Br", "4e", 0, 0.2108, 0.25], ["Br", "8f", 0.2376, 0.0449, 0.6461]], "relaxed_in": "r²SCAN+rVV10", "starting_structure": "a calculated one from the Materials Project"}, "values": {"static_permittivity": null, "electronic_permittivity": 3.08, "ionic_permittivity": null, "refractive_index": 1.76, "principal_refractive_indices": [1.678, 1.782, 1.806], "birefringence": 0.128, "reflectance_below_the_gap": 0.075, "electronic_polarisability_Å3_per_formula_unit": 20.4, "static_permittivity_tensor": null, "electronic_permittivity_tensor": [[2.85, 0, -0.12], [0, 3.18, 0], [-0.12, 0, 3.23]], "born_charges_e": [{"site": "Cd", "mean": 2.16, "tensor": [[1.83, 0, -0.14], [0, 2.15, 0], [-0.15, 0, 2.51]]}, {"site": "C", "mean": 1.78, "tensor": [[0.56, 0, -0.53], [0, 2.37, 0], [-0.44, 0, 2.4]]}, {"site": "N1", "mean": -1.05, "tensor": [[-0.67, 0, 0.06], [0, -1.73, 0], [0.04, 0, -0.74]]}, {"site": "N2", "mean": -1.16, "tensor": [[-0.86, 0.07, 0.24], [0.09, -1.07, -0.34], [0.21, -0.36, -1.56]]}, {"site": "H1", "mean": 0.43, "tensor": [[0.43, 0.08, -0.07], [0.09, 0.38, -0.19], [-0.07, -0.1, 0.49]]}, {"site": "H2", "mean": 0.53, "tensor": [[0.45, 0.09, -0.08], [0.11, 0.53, -0.32], [-0.07, -0.28, 0.61]]}, {"site": "H3", "mean": 0.47, "tensor": [[0.62, 0.12, 0.09], [0.04, 0.5, 0.05], [0.08, 0.06, 0.29]]}, {"site": "Br1", "mean": -1.11, "tensor": [[-0.63, 0, 0.17], [0, -1.67, 0], [0.21, 0, -1.02]]}, {"site": "Br2", "mean": -1.16, "tensor": [[-1.19, -0.24, 0.04], [-0.14, -0.9, 0.15], [0.03, 0.18, -1.4]]}], "infrared_active_frequencies_cm-1": [27, 49, 62, 68, 74, 74, 80, 84, 106, 109, 110, 137, 159, 160, 190, 212, 239, 344, 373, 502, 517, 610, 622, 713, 1031, 1039, 1125, 1130, 1558, 1562, 1646, 1674, 1685, 3482, 3496, 3535, 3626, 3630, 3643], "permittivity_that_each_adds": null, "other_optical_frequencies_cm-1": [18, 28, 40, 46, 58, 59, 63, 70, 75, 78, 84, 89, 113, 128, 135, 160, 174, 196, 207, 257, 310, 373, 502, 516, 630, 637, 713, 1032, 1042, 1130, 1132, 1559, 1562, 1649, 1673, 1675, 3483, 3496, 3530, 3629, 3634, 3643], "highest_polar_longitudinal_frequency_cm-1": 3650}, "ground_state": {"method": "r²SCAN+rVV10", "program": "dft", "energy_above_hull_meV_per_atom": 20, "magnetic_order": "none"}, "notes_on_the_results": {"notes": ["The static permittivity is too unsure to count as a result. A polar vibration, at 27 cm⁻¹, is too near zero to tell whether the crystal would distort, since for such a vibration a real frequency under 29 cm⁻¹ can't be told from an imaginary one. As calculated, the static permittivity would be 4.76 along b, and from 7.37 to 20.2 in the plane of a and c, with a mean of 10.8. The polar vibrations' mean frequency, weighted by what each adds and taken over inverse squares, is only roughly 51 cm⁻¹.", "The lowest optical vibration's kinetic energy is 65% Br and 26% N, and the highest one's 90% H.", "The structure's symmetry forbids piezoelectricity."]}, "run_times": {"this_property": ["r²SCAN+rVV10 finite-difference Γ-point phonons with their ground state (28 atoms, 3×3×3 k-mesh): 2.8 min on 16 vCPUs (AMD EPYC).", "r²SCAN DFPT permittivity and Born charges with their ground state (28 atoms, 3×3×3 k-mesh, further k-points of its own for the field's response): 23 s on 16 vCPUs (AMD EPYC).", "Together these used 51 vCPU-minutes."]}}